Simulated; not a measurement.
{"formula": "Ba3TeSe2", "space_group": "Immm", "property": "band gap", "method": {"name": "HSE06, without phonons or spin–orbit coupling, but for the values that name the coupling", "program": "dft", "known_error": "In our tests on 150 semiconductors to which it gave 1 to 4 eV, HSE06 missed the measured gap by 0.3 eV on average, and was up to about 1 eV too narrow in ionic ones."}, "notes": ["The change that spin–orbit coupling makes to the gap is from HSE06 made self-consistent with it.", "In our tests on 16 gaps under 4 eV, HSE06 with the coupling was 0.2 eV narrower than measured on average, and it can be 1 eV narrower in an ionic crystal.", "Coordinates of k are in the reciprocal axes of the conventional cell."], "caution": "The crystal's structure or ground state is in some doubt; see the notes after the results.", "values": {"band_gap_eV": 2.49, "gap_type": "indirect", "valence_top_at": "Γ", "conduction_bottom_at": "zone-boundary point k = (0.5, 0, 0.5)", "least_direct_gap_eV": 2.77, "least_direct_gap_at": "zone-boundary point k = (0, 0, 1)", "band_gap_with_spin_orbit_eV": 2.29, "least_direct_gap_with_spin_orbit_eV": 2.56}, "structure": {"cell": {"a": 4.757, "b": 6.769, "c": 14.317}, "sites": [["Ba", "2a", 0, 0, 0], ["Ba", "4i", 0, 0, 0.3236], ["Te", "2d", 0.5, 0, 0.5], ["Se", "4j", 0.5, 0, 0.1652]], "relaxed_in": "r²SCAN+rVV10", "starting_structure": "a calculated one from the Alexandria database"}, "ground_state": {"method": "r²SCAN+rVV10", "program": "dft", "energy_above_hull_meV_per_atom": 18, "band_gap_eV": 2.05, "band_gap_with_spin_orbit_eV": 1.87, "magnetic_order": "none"}, "notes_on_the_results": {"notes": ["The remaining notes are on the crystal's structure and ground state.", "Another structure of this formula, one from OQMD in space group P-3m1, lies 7 meV per atom below the crystal."]}, "run_times": {"this_property": ["HSE06 single point with band energies, 3 runs (6 atoms): from 6 s (16 k-points, bands at 1 k-point) to 15 s (48 k-points, bands at 3 k-points) on 16 vCPUs (AMD EPYC), summing to 32 s.", "HSE06+SOC single point with band energies (6 atoms, 16 k-points, bands at 1 k-point): 31 s on 16 vCPUs (AMD EPYC).", "Together these used 17 vCPU-minutes."]}}